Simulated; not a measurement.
{"formula": "CdZnTe2", "space_group": "R3m", "property": "Bader charges", "method": {"name": "r²SCAN+rVV10, with Bader's analysis of the density", "program": "our DFT code", "known_error": "In our tests on over 100 crystals, our DFT code's and VASP's mean charges of an element differed by 0.01 e in the median, and by about 0.3 e at most, in perchlorates, where our DFT code's match a calculation with all the electrons."}, "notes": ["A Bader charge is not an oxidation state: in a salt it's usually smaller, and in an alloy it also counts how the atoms share the space.", "Our own script averages the atoms' charges, and gives any maximum of the density on a bond between two like atoms of a non-metal or metalloid to those atoms.", "The values leave out spin–orbit coupling.", "The remaining notes are on the crystal's structure and ground state.", "The gap in r²SCAN+rVV10 is typically 20 to 30% too narrow, by our tests.", "With spin–orbit coupling a gap in r²SCAN+rVV10 is usually too narrow, so it needn't be nearer the real one than the gap without."], "values": {"mean_charges_e": {"Cd": 0.58, "Zn": 0.62, "Te": -0.6}, "mean_basin_volumes_Å3": {"Cd": 23.8, "Zn": 17.6, "Te": 41.9}}, "structure": {"cell": {"a": 4.446, "c": 21.933}, "sites": [["Cd", "3a", 0, 0, 0], ["Zn", "3a", 0, 0, 0.4977], ["Te", "3a", 0, 0, 0.128], ["Te", "3a", 0, 0, 0.6176]], "relaxed_in": "r²SCAN+rVV10", "starting_structure": "a calculated one from the Alexandria database"}, "ground_state": {"method": "r²SCAN+rVV10", "program": "our DFT code", "energy_above_hull_meV_per_atom": 21, "magnetic_order": "none"}, "notes_on_the_results": {"notes": ["The remaining notes are on the crystal's structure and ground state.", "Another structure of this formula, one from the Materials Project in space group I-42d, lies 18 meV per atom below the crystal."]}, "run_times": {"this_property": ["Our DFT code, r²SCAN+rVV10 single point with Bader charges (4 atoms, 338 k-points): 16 s on 4 vCPUs (AMD EPYC)."]}}